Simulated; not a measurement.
{"formula": "ThS2", "space_group": "Pnma", "property": "Seebeck coefficient against doping and temperature", "of": {"carriers": "electrons"}, "method": {"name": "Boltzmann equation at a constant relaxation time, on HSE06's bands with spin–orbit coupling, as our own script fitted them to its levels and r²SCAN's", "program": "The DFT code and BoltzTraP2 26.3.1", "known_error": "In our only tests with gaps over 1 eV in r²SCAN, on three oxides and TiCoSb, whose gaps reach 2.2 eV, it fell short of all 14 measured coefficients, typically by a third. Our checks add no k-points between the lines that a note describes, so a value can occasionally be off by several times what they show, above all where many bands cross near an edge, as in a supercell."}, "notes": ["Each mass is that of one parabolic band with as many electrons and the same conductivity or Seebeck coefficient.", "The values without an axis are for grains of all orientations side by side.", "While one sign of carrier conducts, the coefficient depends on how the relaxation time changes with energy, and not on its length. The second set of values has scattering in proportion to the density of states, which in doped crystals missed measurements by more, nearly always falling short, and sometimes had the wrong sign.", "The highest power factor is sought among the dopings of 10¹⁷ to 10²¹ per cm³ that give the coefficient the carriers' own sign, and leave the Fermi level within 0.5 eV of the gap.", "Doping only moves the Fermi level in the static crystal's bands, which is crude at 10²¹ per cm³. Phonon drag and polarons are left out, and whether the crystal can be so doped or so heated isn't calculated.", "The remaining notes are on the crystal's structure and ground state.", "A real form can lie above another if it is made at high pressure or temperature. DFT can also misrank two forms, as r²SCAN puts rutile above anatase, and hcp Co above bcc.", "The gap in r²SCAN is typically 20 to 30% too narrow, by our tests."], "structure": {"cell": {"a": 7.287, "b": 4.31, "c": 8.648}, "sites": [["Th", "4c", 0.2499, 0.25, 0.1163], ["S", "4c", 0.3605, 0.25, 0.4287], ["S", "4c", 0.4729, 0.25, 0.8354]], "relaxed_in": "r²SCAN", "starting_structure": "a measured one from the Crystallography Open Database"}, "values": {"net_doping_per_cm3": [1e+18, 1e+19, 1e+20, 1e+21], "seebeck_coefficient_microvolt_per_K": {"300 K": [-440, -246, -84, null], "600 K": [-526, -329, -147, null], "900 K": [-577, -380, -191, -58]}, "seebeck_coefficient_with_scattering_by_density_of_states_microvolt_per_K": {"300 K": [-397, -207, -57, null], "600 K": [-482, -286, -110, null], "900 K": [-530, -333, -147, -20]}, "seebeck_coefficient_by_axis_microvolt_per_K": {"a": {"300 K": [-438, -245, -82, null], "600 K": [-523, -326, -143, null], "900 K": [-572, -375, -185, -55]}, "b": {"300 K": [null, -246, -88, null], "600 K": [-532, -335, -155, null], "900 K": [-587, -390, -201, -72]}, "c": {"300 K": [-441, -247, -83, null], "600 K": [-526, -329, -146, null], "900 K": [-576, -378, -188, -50]}}, "conductivity_over_relaxation_time_1e18_per_ohm_m_s": {"300 K": [0.044, 0.44, 4.4, null], "600 K": [0.044, 0.44, 4.3, null], "900 K": [0.042, 0.42, 4.2, 34]}, "conductivity_over_relaxation_time_by_axis_1e18_per_ohm_m_s": {"a": {"300 K": [0.048, 0.48, 4.7, null], "600 K": [0.047, 0.47, 4.6, null], "900 K": [0.045, 0.45, 4.3, 32]}, "b": {"300 K": [null, 0.31, 3.2, null], "600 K": [0.032, 0.32, 3.2, null], "900 K": [0.032, 0.32, 3.2, 31]}, "c": {"300 K": [0.052, 0.53, 5.2, null], "600 K": [0.052, 0.52, 5.1, null], "900 K": [0.05, 0.5, 4.9, 37]}}, "undoped_seebeck_coefficient_microvolt_per_K": {"900 K": -120}, "undoped_seebeck_coefficient_with_scattering_by_density_of_states_microvolt_per_K": {"900 K": -565}, "undoped_seebeck_coefficient_by_axis_microvolt_per_K": {"a": {"900 K": -212}, "b": {"900 K": 87}, "c": {"900 K": -201}}, "undoped_conductivity_over_relaxation_time_1e18_per_ohm_m_s": {"900 K": 9.2e-05}, "undoped_conductivity_over_relaxation_time_by_axis_1e18_per_ohm_m_s": {"a": {"900 K": 9.1e-05}, "b": {"900 K": 8.1e-05}, "c": {"900 K": 0.0001}}, "undoped_carriers_of_each_sign_per_cm3": {"900 K": 1200000000000000.0}, "fermi_level_above_the_conduction_band_bottom_eV": {"300 K": [-0.07, 0.0, 0.12, null], "600 K": [-0.19, -0.06, 0.1, null], "900 K": [-0.33, -0.15, 0.07, 0.5]}, "conductivity_mass_in_electron_masses": {"300 K": [0.64, 0.64, 0.65, null], "600 K": [0.65, 0.65, 0.66, null], "900 K": [0.66, 0.67, 0.68, 0.84]}, "seebeck_mass_in_electron_masses": {"300 K": [0.66, 0.66, 0.63, null], "600 K": [0.64, 0.64, 0.64, null], "900 K": [0.64, 0.64, 0.64, 0.66]}, "highest_power_factor_over_relaxation_time_1e10_W_per_m_K2_s": {"300 K": 3.5, "600 K": 9.3, "900 K": 16}, "doping_at_that_power_factor_per_cm3": {"300 K": 4e+19, "600 K": 1e+20, "900 K": 2e+20}, "seebeck_coefficient_at_that_power_factor_microvolt_per_K": {"300 K": -138, "600 K": -139, "900 K": -143}, "gap_of_these_bands_eV": 1.75}, "ground_state": {"method": "r²SCAN", "program": "dft", "energy_above_hull_meV_per_atom": 13, "magnetic_order": "none"}, "notes_on_the_results": {"notes": ["The bands are r²SCAN's, corrected by a fit to HSE06's own levels at 45 k-points. Near the edges the fit misses a point that is left out of it by about 3 meV, on average.", "The bands have a gap of 1.75 eV, against a gap of 1.35 eV in r²SCAN with spin–orbit coupling. HSE06 places f bands only roughly, so these results would be unreliable if the narrow f bands of Th lay near a band edge, which this calculation doesn't tell.", "Within 0.3 eV of their bottom, the conduction bands have minima at Γ (one valley).", "The sums count the calculated bands' states within 1.2 eV of the band edges, with BoltzTraP2's limit on the Fermi function's argument (fd._FD_XMAX) set to 60. For the second set, our script finds the mean squared velocity at each energy in bins of 0.005 meV, on up to eight randomly shifted k-meshes.", "BoltzTraP2 interpolated the bands from 490 k-points that symmetry leaves distinct, and misses further points near the edges by about 1 meV. The crystal's lattice planes lie up to 8.6 Å apart, so each k-point near a band edge was put on a line of 12 across the zone, at right angles to those planes. As a check, the sums were repeated with lines of half as many, and with a Fourier series that is smoother from one line to the next, each time with other random shifts. That changes the given tables of Seebeck coefficients and conductivities by 5% or less, with a coefficient's size taken as at least 86 μV/K and at most 500. Any that it changes by over 5%, or doesn't give, is null, as is an axis's coefficient wherever its conductivity is. So is any mass or power factor that rests on one, or itself changes by over 10%, or whose best doping isn't settled.", "The undoped values hang on the gap, and the coefficient above all on the assumption that electrons and holes have the same relaxation time. At 900 K they hold only for a perfect crystal, since a real one's defects can outnumber so few carriers. At 300 and 600 K so few carriers cross the gap that they aren't given.", "A Seebeck coefficient is also null where the Fermi level would lie over 0.5 eV beyond the gap, which wasn't calculated.", "The remaining notes are on the crystal's structure and ground state.", "The crystal lies 13 meV per atom above another structure of this formula, one from Alexandria in space group Fm-3m."]}, "run_times": {"this_property": ["r²SCAN+SOC single point with band energies, 5 runs (12 atoms, 32 k-points): from 10 s (bands at 11 k-points) to 44 s (bands at 97 k-points) on 16 vCPUs (AMD EPYC), summing to 1.9 min.", "Gaussian-process model of a hybrid's correction to the bands, 3 runs: 1 to 2 s each on 4 vCPUs (AMD EPYC), summing to 4 s.", "HSE06+SOC single point with band energies, 2 runs (12 atoms, 16 k-points, light settings): 1.9 min (bands at 16 k-points) and 2.2 min (bands at 20 k-points) on 16 vCPUs (AMD EPYC).", "r²SCAN+SOC single point with band energies, 3 runs (12 atoms, 32 k-points): from 84 s (bands at 102 k-points) to 98 s (bands at 101 k-points) on 16 vCPUs (Intel Xeon), summing to 4.6 min.", "BoltzTraP2, band interpolation and Boltzmann transport, 3 runs (12 atoms, 9 bands): from 7 s to 11 s (both of those: 490 irreducible k-points) on 4 vCPUs (Intel Xeon), summing to 28 s.", "BoltzTraP2, band interpolation and search for valleys (12 atoms, 9 bands, 191 irreducible k-points): 3 s on 4 vCPUs (Intel Xeon).", "Together these used 2.9 vCPU-hours."]}}